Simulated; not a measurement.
{"formula": "RbOsNbO6", "space_group": "Cm", "property": "effective masses", "method": {"name": "r²SCAN without spin–orbit coupling or phonons, as the bare bands' conductivity masses, averaged over each edge's carriers at 300 K", "program": "The DFT code and BoltzTraP2 26.3.1"}, "notes": ["A carrier's mass is the harmonic mean over directions.", "The distance to the next band is the least at one k-point, among the states within 0.1 eV of the edge.", "A density-of-states mass is that of one band with both spins which would hold as many carriers.", "Spin–orbit coupling on its heavy atoms can change the masses markedly.", "The moments are held in their order, which a real crystal may have lost at 300 K. Another order, even of nearly the same energy, can halve or double a heavy mass.", "Coordinates of k are in the reciprocal axes of the conventional cell.", "The remaining notes are on the crystal's structure and ground state.", "The magnetic orders were compared without spin–orbit coupling, which is strong on Os, and can change which is lowest.", "r²SCAN can choose the wrong magnetic order, or give one to a crystal that really has none."], "caution": "Some of these results are doubtful; see the notes after them.", "structure": {"cell": {"a": 12.592, "b": 7.328, "c": 7.232, "beta": 124.55}, "sites": [["Rb", "2a", 0, 0, 0], ["Rb", "2a", 0.2713, 0, 0.7666], ["Os", "2a", 0.6086, 0, 0.326], ["Os", "2a", 0.6327, 0, 0.8508], ["Nb", "4b", 0.3718, 0.2488, 0.3597], ["O", "2a", 0.3061, 0, 0.2612], ["O", "2a", 0.5628, 0, 0.0227], ["O", "2a", 0.6704, 0, 0.6302], ["O", "2a", 0.9307, 0, 0.383], ["O", "4b", 0.2408, 0.319, 0.3978], ["O", "4b", 0.2463, 0.3158, 0.0062], ["O", "4b", 0.4901, 0.1833, 0.2497], ["O", "4b", 0.4955, 0.1809, 0.6567]], "relaxed_in": "r²SCAN", "starting_structure": "a calculated one from the Alexandria database"}, "values": {"electron_mass_mₑ": 11, "electron_masses_by_direction_mₑ": {"along b": 5.8, "along a": 12, "normal to the ab plane": 35}, "electron_density_of_states_mass_mₑ": 8.5, "effective_density_of_conduction_states_at_300_K_per_cm3": 6.2e+20, "conduction_bottom_at": "near k = (0, 0.65, 0)", "distance_to_the_next_conduction_band_of_its_spin_eV": 0.3, "distance_to_the_conduction_bottom_of_the_other_spin_eV": 0.07, "hole_mass_mₑ": 1.8, "hole_masses_by_direction_mₑ": {"at 10° from c": 0.68, "at 10° from the normal to the bc plane": 7.9, "along b": 10}, "hole_density_of_states_mass_mₑ": 2.2, "effective_density_of_valence_states_at_300_K_per_cm3": 8e+19, "valence_top_at": "zone-boundary point k = (0, 0, 0.5)", "distance_to_the_next_valence_band_of_its_spin_eV": 0.11, "distance_to_the_valence_top_of_the_other_spin_eV": 0.06}, "ground_state": {"method": "r²SCAN", "program": "dft", "energy_above_hull_meV_per_atom": 21, "magnetic_order": "ferrimagnetic"}, "notes_on_the_results": {"notes": ["The gap of these bands, 0.18 eV, is well under HSE06's, 1.26, but HSE06 can overstate the gaps of such compounds, so either may be the nearer.", "The real crystal may be a metal, without these band edges.", "The remaining notes are on the crystal's structure and ground state.", "The crystal's relaxation began in space group Imma with 18 atoms in the primitive cell, and didn't keep that symmetry.", "Its opposed Os moments are equal, as in an antiferromagnet, and it counts as ferrimagnetic only because no symmetry relates their sites.", "Against the structure on which the magnetic orders were first compared, the lowest one's relaxation shifts atoms by up to 0.32 Å.", "Without a U, the gap in r²SCAN of a compound with moments on an open d shell can be several times too narrow."], "on_the_method": {"known_error": "We have no test on magnets or on bands as narrow as its electrons', whose masses depend strongly on the functional, and whose real carriers often hop as small polarons."}}, "run_times": {"this_property": ["r²SCAN single point with band energies, 6 runs (18 atoms, 5×5×5 k-mesh, spin-polarised): from 37 s (bands at 1 k-point) to 1.9 min (bands at 260 k-points) on 16 vCPUs (Intel Xeon), summing to 7.8 min.", "BoltzTraP2, band interpolation and Boltzmann transport (18 atoms, 8 bands, 578 irreducible k-points): 8 s on 4 vCPUs (AMD EPYC).", "Together these used 2.1 vCPU-hours."]}}